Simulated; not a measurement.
{"formula": "SrSiN2", "space_group": "Pna2_1", "property": "orbital make-up of the electronic states", "method": {"name": "r²SCAN, with Löwdin's projections of the states", "program": "our DFT code", "known_error": "In our tests on 61 crystals, our DFT code and VASP agreed within 0.05 eV on a centre and 1 point on a share nine times in ten, but another choice of orbitals often changes a share by 10 to 60% of itself, and typically moves a centre by 0.1 eV, or by 0.3 for an early metal's d and 0.7 for a metal's p."}, "notes": ["Our DFT code projects the states on free atoms' orbitals, made orthogonal by Löwdin's method, and our own script averages over energy, so counts and shares are approximate.", "A shell's centre is the mean energy of the middle 80% of its filled states, over all its element's atoms, and its marks are the means around their 10% and 90% points. Its count includes its share of the bonds, so a formally empty shell has one too.", "What a shell has below the lowest energy that is counted, as in the 2s bands of N, O and F, is left out, so its count can be short.", "Energies are from the valence-band top, and states are counted down to −12 eV. A shell may have gaps between its marks, so its centre is a mean and needn't be a level. Weight in a distant band can pull a mark far out, and the centre too.", "The shares of the highest filled and the lowest empty state are means over any states that are degenerate with them. Those within 0.3 eV can differ, since a flatter band nearby can outweigh that state.", "The rest of the states lies in shells that aren't named, such as most elements' outer s, or in no orbital, as between the atoms. Most metals' empty p shells aren't projected on, so their neighbours' counts and shares take in part of that weight.", "The empty d shell of Sr is projected on for the shares, and not for the counts.", "The d shell of Sr is wide enough to take in part of the neighbours' states, so its weight in the filled states can be too high.", "The remaining notes are on the crystal's structure and ground state.", "The gap in r²SCAN is typically 20 to 30% too narrow, by our tests."], "values": {"filled_shells": {"Si 3p": {"electrons_per_atom": 1.2, "centre_eV": -4.62, "lower_mark_eV": -6.7, "upper_mark_eV": -2.1}, "N 2p": {"electrons_per_atom": 4.7, "centre_eV": -2.56, "lower_mark_eV": -6.2, "upper_mark_eV": -0.6}}, "shares_within_0.3_eV_of_the_valence_band_top_percent": {"N 2p": 88, "Sr 4d": 7, "Si 3p": 1, "the rest": 4}, "shares_within_0.3_eV_of_the_conduction_band_bottom_percent": {"Sr 4d": 79, "Si 3p": 5, "N 2p": 5, "the rest": 11}, "shares_of_the_highest_filled_state_percent": {"N 2p": 90, "Sr 4d": 6, "Si 3p": 1, "the rest": 3}, "shares_of_the_lowest_empty_state_percent": {"Sr 4d": 86, "Si 3p": 5, "N 2p": 2, "the rest": 7}}, "structure": {"cell": {"a": 5.407, "b": 7.449, "c": 5.39}, "sites": [["Sr", "4a", 0.0815, 0.1176, 0], ["Si", "4a", 0.0522, 0.6266, 0.0177], ["N", "4a", 0.0031, 0.444, 0.8214], ["N", "4a", 0.1385, 0.1875, 0.4717]], "relaxed_in": "r²SCAN", "starting_structure": "a guess, made by putting other elements into another crystal's structure, and relaxing or resizing it with learned potentials"}, "ground_state": {"method": "r²SCAN", "program": "our DFT code", "energy_above_hull_meV_per_atom": 68, "magnetic_order": "none"}, "notes_on_the_results": {"notes": ["The remaining notes are on the crystal's structure and ground state.", "The crystal lies 68 meV per atom above another structure of this formula, a measured one (COD 4343851) in space group P2_1/c."]}, "run_times": {"this_property": ["Our DFT code, r²SCAN single point with density of states, 2 runs (16 atoms, 100 k-points, 880-point k-mesh for the density of states): 71 to 79 s each on 16 vCPUs (Intel Xeon).", "Of these, the runs added for the analysis of the shells (methods run: r²SCAN) used 19 vCPU-minutes.", "Of these, the runs added for the analysis of the band edges (methods run: r²SCAN) used 21 vCPU-minutes.", "A calculation may also rest on runs that weren't added for it."]}}